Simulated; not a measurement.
{"formula": "C6H9GdO9", "space_group": "P2_1", "property": "surface energy and band edges", "of": {"face": "(0 0 1)", "termination": "HO (out of H2O), with C at 0.79 Å, C at 1.00 Å, H at 1.30 Å, O at 1.49 Å, H at 1.60 Å, O at 2.01 Å, H at 2.53 Å, H (out of H2O) at 2.71 Å and HCO at 3.26 Å beneath it as cut"}, "method": {"name": "r²SCAN+rVV10 on a slab", "program": "dft"}, "notes": ["The cut isn't flat, but goes round some atoms.", "The remaining notes are on the crystal's structure and ground state.", "The gap in r²SCAN+rVV10 is typically 20 to 30% too narrow, by our tests.", "r²SCAN+rVV10 can choose the wrong magnetic order, or give one to a crystal that really has none."], "caution": "Some of these results are doubtful; see the notes after them.", "structure": {"cell": {"a": 8.016, "b": 7.887, "c": 8.386, "beta": 117.45}, "sites": [["Gd", "2a", 0.1587, 0, 0.3149], ["H", "2a", 0.1314, 0.8368, 0.6175], ["H", "2a", 0.1279, 0.7131, 0.966], ["H", "2a", 0.1407, 0.0147, 0.8169], ["H", "2a", 0.2733, 0.4923, 0.6189], ["H", "2a", 0.3495, 0.5571, 0.1739], ["H", "2a", 0.3562, 0.0944, 0.8407], ["H", "2a", 0.3568, 0.4269, 0.0057], ["H", "2a", 0.43, 0.6513, 0.7511], ["H", "2a", 0.4857, 0.8227, 0.3252], ["C", "2a", 0.1154, 0.2075, 0.6301], ["C", "2a", 0.1408, 0.3632, 0.0741], ["C", "2a", 0.2152, 0.0547, 0.7418], ["C", "2a", 0.2632, 0.4942, 0.046], ["C", "2a", 0.404, 0.636, 0.4902], ["C", "2a", 0.4087, 0.5511, 0.6535], ["O", "2a", 0.0364, 0.8775, 0.0197], ["O", "2a", 0.0559, 0.2013, 0.4613], ["O", "2a", 0.0986, 0.3338, 0.7111], ["O", "2a", 0.155, 0.6126, 0.9103], ["O", "2a", 0.2204, 0.249, 0.1876], ["O", "2a", 0.2291, 0.9217, 0.6355], ["O", "2a", 0.2564, 0.7135, 0.3878], ["O", "2a", 0.4408, 0.9329, 0.2667], ["O", "2a", 0.4523, 0.1278, 0.5355]], "relaxed_in": "r²SCAN+rVV10", "starting_structure": "a measured one from the Crystallography Open Database", "slab": {"atoms": 100, "thickness_A": 14.9, "surface_cell": {"a": 7.89, "b": 8.02, "gamma": 90.0}}}, "values": {"surface_energy_J_per_m2": null, "ionisation_energy_eV": null, "electron_affinity_eV": null}, "ground_state": {"method": "r²SCAN+rVV10", "program": "dft", "energy_above_hull_meV_per_atom": 134, "magnetic_order": "ferromagnetic", "kind_of_order_is_decided_in_this_method": false}, "notes_on_the_results": {"notes": ["More than 3.5 Å below the face, neighbouring atoms move 0.6 Å against each other as the slab relaxes, so it may no longer be a piece of this crystal. So its figures are unreliable, and none is given as a value.", "The cut breaks 3.2 Gd–O (2.39 Å) bonds per nm², besides 3.2 H···O (1.65 Å) hydrogen bonds, for the two new faces together.", "The slab is bare and stoichiometric. A learned potential (PET-OMat, with Tb for Gd) chose its cut and starting positions, from which r²SCAN+rVV10 relaxed it.", "The remaining notes are on the crystal's structure and ground state.", "The magnetic order is undecided, since the lowest states are too close to rank with confidence.", "The gap depends on the order: in r²SCAN+rVV10 and on the same k-points, another state, with opposed spins and no net moment, has a gap that is 0.06 eV wider."], "on_the_method": {"known_error": "None applies, since it gives no value."}}, "run_times": {"this_property": ["The learned potential PET-OMat, first guess at the structure, which DFT may not use (50 atoms): 21 s on 4 vCPUs (AMD EPYC).", "The learned potential PET-OMat, screening and relaxations of candidate slabs, 6 runs: from 7 s (at most 96 atoms) to 49 min (at most 200 atoms, 16 faces) on 16 vCPUs (AMD EPYC), summing to 80 min.", "r²SCAN+rVV10 relaxation in a fixed cell, 5 runs (6 k-points, spin-polarised, cell with vacuum): from 1.9 min (100 atoms, 14 steps) to 8.4 min (150 atoms, 14 steps) on 16 vCPUs, summing to 24 min.", "r²SCAN+rVV10 single point, 8 runs (spin-polarised): from 30 s (50 atoms, 36 k-points) to 2.7 min (150 atoms, 9 k-points, cell with vacuum) on 16 vCPUs, summing to 11 min.", "r²SCAN+rVV10 single point with band energies, 3 runs (spin-polarised): from 20 s (50 atoms, 20 k-points, bands at 1 k-point) to 8.3 min (150 atoms, 9 k-points, bands at 16 k-points, cell with vacuum) on 16 vCPUs (Intel Xeon), summing to 14 min.", "HSE06 single point with band energies (50 atoms, 20 k-points, bands at 1 k-point, spin-polarised): 1.8 min on 16 vCPUs (Intel Xeon).", "Together these used 35 vCPU-hours.", "These runs were for 3 cuts of its faces together."]}}